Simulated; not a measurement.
{"formula": "Ni12AgSb3", "space_group": "P4/mmm", "property": "Mössbauer parameters", "of": {"nucleus": "121Sb"}, "method": {"name": "r²SCAN", "program": "dft", "known_error": "In our tests its isomer shifts missed 16 measured ones by 0.5 mm/s on average, and its quadrupole couplings missed 83 measured ones of various elements, three of them Sb's, by 10% in the median."}, "notes": ["The parameters are for atoms at rest. Velocities are for the γ ray of 37.13 keV. The coupling is eQVzz, for the ground level's tabulated quadrupole moment Q of −543 mb (Stone, IAEA, INDC(NDS)-0833, 2021). A site's number counts its element's sites in the structure's order.", "The hyperfine field rests on the calculated magnetic order, leaves out its orbital and dipolar parts, and isn't given as a value. At Sb in Pd₂MnSb it was 15% too large (Phys. Rev. C 13, OSTI 7362589).", "The isomer shift is against InSb, from the density at the nucleus by a straight line that is fitted to the measured shifts of 16 sites. In our tests that line put InSb itself at +0.47 mm/s, and not at zero. How well it ranks similar crystals hasn't been tested.", "Spin–orbit coupling is left out, which can move the gradients at and beside Sb. In our tests it moved some heavy elements' by next to nothing, and Bi's in Bi₂Se₃ by over half.", "The gradients are those of the magnetic state, whose order, uneven filling of the orbitals or slight distortion can give a site a gradient or an asymmetry that the structure's symmetry forbids.", "The remaining notes are on the crystal's structure and ground state.", "r²SCAN can give a metal moments that are too large, or that the real one lacks, and can choose the wrong order."], "caution": "The crystal's structure or ground state is in some doubt; see the notes after the results.", "values": {"sites": {"Sb1": {"isomer_shift_mm_per_s": 2.94, "quadrupole_coupling_mm_per_s": -0.22, "Vzz_1e21_V_per_m2": 0.5, "asymmetry": 0, "Vzz_axis": "along c", "contact_hyperfine_field_T": null}, "Sb2": {"isomer_shift_mm_per_s": 2.94, "quadrupole_coupling_mm_per_s": -0.04, "Vzz_1e21_V_per_m2": 0.09, "asymmetry": 0, "Vzz_axis": "along c", "contact_hyperfine_field_T": null}}, "mean_isomer_shift_mm_per_s": 2.94}, "structure": {"cell": {"a": 3.691, "c": 14.64}, "sites": [["Ni", "1a", 0, 0, 0], ["Ni", "1b", 0, 0, 0.5], ["Ni", "2g", 0, 0, 0.2537], ["Ni", "4i", 0, 0.5, 0.1238], ["Ni", "4i", 0, 0.5, 0.3748], ["Ag", "1c", 0.5, 0.5, 0], ["Sb", "1d", 0.5, 0.5, 0.5], ["Sb", "2h", 0.5, 0.5, 0.2446]], "relaxed_in": "r²SCAN", "starting_structure": "a guess, made by putting other elements into a known structure and scaling its cell"}, "ground_state": {"method": "r²SCAN", "program": "dft", "energy_above_hull_meV_per_atom": 84, "magnetic_order": "ferromagnetic", "kind_of_order_is_decided_in_this_method": false}, "notes_on_the_results": {"notes": ["At Sb1 the calculation gives a contact hyperfine field of −3.6 T, counted as positive along the crystal's net spin moment.", "At Sb2 the calculation gives a contact hyperfine field of +0.2 T, counted as positive along the crystal's net spin moment.", "By Löwdin's projections, Sb1's valence shell holds 1.62 s and 3.58 p electrons, of which the p orbital along the axis of Vzz holds 1.19 electrons, and the two across it 1.20 each on average; Sb2's valence shell holds 1.61 s and 3.62 p electrons, of which the p orbital along the axis of Vzz holds 1.21 electrons, and the two across it 1.20 each on average. These counts move charge from anions to cations, so they compare only between sites with like neighbours, and to about 0.03 electron. In our tests an imbalance of under 0.2 electron followed the gradient poorly. In a few test crystals an s electron was worth about −19 mm/s of shift, and a p electron +1.", "The remaining notes are on the crystal's structure and ground state.", "The magnetic order is undecided, since the lowest states are too close to rank with confidence."]}, "run_times": {"this_property": ["r²SCAN single point with electric field gradients, 2 runs (16 atoms, spin-polarised): 97 s (484 k-points) and 1.8 min (864 k-points) on 16 vCPUs (Intel Xeon).", "r²SCAN single point (16 atoms, 1,296 k-points, spin-polarised): 2.2 min on 16 vCPUs (Intel Xeon).", "Together these used 89 vCPU-minutes."]}}